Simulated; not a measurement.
{"formula": "Y5Si3", "space_group": "P6_3/mcm", "property": "relaxed structure and ground state", "method": {"name": "rVV10", "program": "VASP 6.6.1", "in_general": "The crystal is relaxed with density functional theory in VASP, a plane-wave PAW code, using rVV10, a nonlocal van der Waals functional, with spin. DFT starts from a learned potential's guess (PET-MAD or PET-OMat) where that lies near the starting structure, and from the starting structure too where the guess goes far. A few collinear magnetic orders are tried wherever a moment survives, and the relaxation keeps the starting symmetry unless such an order lowers it. All this is at 0 K, for perfectly ordered crystals, without zero-point energy, spin–orbit coupling or a Hubbard U. VASP gives the energies, forces and stresses, and our own optimiser moves the atoms and the cell, with the stress corrected for the finite cutoff."}, "values": {"volume_Å3_per_atom": 24.85, "density_g_per_cm3": 4.42, "formation_energy_eV_per_atom": -0.664, "band_gap_eV": 0.0, "magnetic_order": "none"}, "structure": {"cell": {"a": 8.474, "c": 6.393}, "sites": [["Y", "4d", "1/3", "2/3", 0], ["Y", "6g", 0.2434, 0, 0.25], ["Si", "6g", 0.6062, 0, 0.25]], "relaxed_in": "rVV10", "starting_structure": "a calculated one from the Materials Project", "before_relaxation": {"space_group": "P6_3/mcm", "cell": {"a": 8.453, "c": 6.401}, "sites": [["Y", "4d", "1/3", "2/3", 0], ["Y", "6g", 0.2434, 0, 0.25], ["Si", "6g", 0.6061, 0, 0.25]]}}, "notes_on_the_results": {"notes": ["Relaxed Y₅Si₃: space group P6_3/mcm, 16 atoms in the primitive cell, 24.85 Å³ per atom, 4.42 g/cm³", "Neighbours: Y1 has 6 Si at 3.06 Å and 8 Y (2 at 3.20 and 6 at 3.64 Å). Y2 has 5 Si (2 at 2.92, 1 at 3.07 and 2 at 3.44 Å) and 6 Y (2 at 3.57 and 4 at 3.64 Å). Si has 9 Y at 2.92 to 3.44 Å. The shortest Si–Si distance is 3.67 Å.", "Formation energy: −0.664 eV per atom, from hcp Y (space group P6_3/mmc) and Si (space group Fd-3m).", "Magnetism: no moments. No lower state came from starting with parallel spins.", "Band gap (rVV10): none, so it is a metal. The density of states at the Fermi level, averaged over about 0.1 eV, is 0.57 per eV per atom."]}, "run_times": {"this_calculation": ["VASP, rVV10 single point, 4 runs (16 atoms): from 2.5 min (80 k-points, light settings) to 3.2 min (3×3×3 k-mesh, spin-polarised, light settings) on 32 vCPUs, summing to 12 min.", "The learned potential PET-OMat, finite-difference Hessian to precondition DFT's relaxation (16 atoms): 8 s on 4 vCPUs (AMD EPYC).", "VASP, rVV10 relaxation (16 atoms, 80 k-points, 4 steps): 5.5 min on 32 vCPUs (Intel Xeon).", "VASP, rVV10 single point with band energies (16 atoms, 150 k-points, bands at 64 k-points): 3.2 min on 32 vCPUs (Intel Xeon).", "Together these used 11 vCPU-hours."]}}